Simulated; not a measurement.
{"formula": "Pt2ZnAl2", "space_group": "P-3m1", "property": "optical response and colour of a metal", "method": {"name": "r²SCAN", "program": "dft", "known_error": "In our tests on 21 metals, its reflectance near 633 nm missed the measured one by 4 percentage points in the median, but by 19 to 28 in copper, TiN and AuAl₂, and in an earlier test by 38 in VN."}, "notes": ["The spectrum is that of independent particles, without local fields or spin–orbit coupling. The free electrons' damping isn't calculated, but taken as 0.1 eV. The transitions between bands are smeared by 0.1 eV, and their lifetimes, which would smooth peaks and dips, are left out.", "A reflectance is a flat surface's at normal incidence, and the colour is that of its mirror reflection in daylight. They and ε are means over polarisations. The film is free-standing and has that mean ε, and the sunlight is AM1.5G. The sphere is far smaller than the wavelength, and a value for a range is a mean over photon energy. The dip is the lowest clear local minimum from 390 to 750 nm, and its place is only rough.", "The lowest plasmon is taken as the first energy at which ε₁ rises through zero with an ε₂ under 2, or under 5 if that zero is sharp. The strongest peak of energy loss can lie far higher. Over 8 eV ε₁ often grazes zero, so the plasmon can be many eV wide, and another zero could have counted. Its energy hasn't been tested against measurement."], "structure": {"cell": {"a": 4.198, "c": 5.225}, "sites": [["Pt", "2d", "1/3", "2/3", 0.1757], ["Zn", "1a", 0, 0, 0], ["Al", "2d", "1/3", "2/3", 0.6517]], "relaxed_in": "r²SCAN", "starting_structure": "a calculated one from the Alexandria database"}, "values": {"unscreened_plasma_energy_of_free_electrons_eV": 6.61, "least_unscreened_plasma_energy_over_polarisations_eV": 5.48, "polarisation_of_plasmon_and_onset": "across c", "lowest_plasmon_eV": 17.42, "interband_onset_eV": null, "reflectance_percent": {"450 nm": 52, "550 nm": 48, "633 nm": 46, "650 nm": 50}, "permittivity_at_633_nm": {"ε1": -1.5, "ε2": 10}, "dip_in_reflectance": {"wavelength_nm": 610, "reflectance_percent": 44}, "interband_ε2": {"0.5 eV": 15, "0.75 eV": 18, "1 eV": 15, "1.25 eV": 12, "1.5 eV": 16, "2 eV": 10, "3 eV": 10, "5 eV": 6.8}, "plasmonic_quality_−ε1/ε2_at_633_nm": 0.15, "colour_CIELAB": {"L*": 74, "a*": -1, "b*": -4, "C*": 4}, "sunlight_absorbed_by_an_opaque_piece_percent": 38, "daylight_through_a_10_nm_film_percent": 33, "width_of_hyperbolic_range_eV": 0.0, "absorption_of_a_small_sphere_in_water_um2_per_um3": {"400 to 700 nm": 20, "700 to 1350 nm": 6.8}, "mean_interband_ε2_from_800_to_2500_nm": 15}, "ground_state": {"method": "r²SCAN", "program": "dft", "energy_above_hull_meV_per_atom": 20, "magnetic_order": "none"}, "notes_on_the_results": {"notes": ["The free electrons' plasma energy is 6.61 eV (7.1 across c and 5.5 along c). The plasmon is given for light polarised across c, where the crystal conducts best. That polarisation's ε₁ first rises through zero at 4.33 eV, but with an ε₂ of 5.6 that is too damped to count as a plasmon. The lowest zero that is sharp, or has little loss, is the plasmon at 17.42 eV.", "Up to 8 eV, the mean ε₂ of the transitions between bands has local peaks of 20 at 0.8 eV, 16 at 1.5 eV, 13 at 2.2 eV and 12 at 3.6 eV. For light polarised across c, the ε₂ of the transitions between bands is already over 1 at 0.3 eV, the lowest energy that is looked at, so no onset is given. A clear window, in which it stays under 1 just above the plasmon, is looked for only where the plasmon lies under 5 eV.", "At 633 nm, by axis, ε is −3.5 + 11i across c and 2.5 + 9.3i along c. Depending on the polarisation, it reflects 51% across c and 37% along c, a contrast of 15 points by the unrounded values.", "Between 0.5 and 5 eV, a small sphere of it in water absorbs with its most prominent peak at 1.92 eV, where its cross-section for each volume is 19 μm² per μm³ and ε is −4.8 + 10i for the polarisation that absorbs most. By 5 eV that cross-section has risen further, to 62. The sphere's plasmon needs ε₁ near −3.5 and a small ε₂.", "From 1.85 eV to 3.70 eV, ε₁ is negative for one polarisation and positive for another, and that is the widest of several such stretches. But to count as hyperbolic it has to be larger in size than ε₂ in both, and no such range is 0.05 eV wide. Within that stretch it comes nearest at 2.71 eV, where ε is −5.3 + 12i across c and 6.2 + 14i along c."]}, "run_times": {"this_property": ["r²SCAN single point with independent-particle optics (5 atoms, 972 k-points, 35 empty bands, k·p interpolation between the k-points): 6.3 min on 4 vCPUs (AMD EPYC)."]}}